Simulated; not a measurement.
{"formula": "BaHgMnCl4", "space_group": "P2_1/m", "property": "electric field gradients and quadrupole couplings", "method": {"name": "r²SCAN+U+rVV10 (U = 1.7 eV on Mn)", "program": "dft", "known_error": "These runs use the DFT code's usual PAW data, as the ground state did."}, "notes": ["The gradients are for atoms at rest. Vzz is the tensor's principal value of largest size. A coupling is the size of eQVzz/h, for the isotope's tabulated quadrupole moment Q (Stone, IAEA, INDC(NDS)-0833, 2021). A site's number counts its element's sites in the structure's order.", "Spin–orbit coupling is left out, which can move the gradients at and beside Hg. In our tests it moved some heavy elements' by next to nothing, and Bi's in Bi₂Se₃ by over half.", "We haven't compared a gradient at Hg with measurement, so the known error doesn't cover it.", "The gradients are those of the magnetic state, whose order, uneven filling of the orbitals or slight distortion can give a site a gradient or an asymmetry that the structure's symmetry forbids. Where it makes a site's atoms differ, the largest is given. An NQR line leaves out the hyperfine field of that order, which would split it.", "The remaining notes are on the crystal's structure and ground state.", "In our tests on five chlorides and bromides, the gap in r²SCAN with a U was up to 1.5 eV too narrow.", "r²SCAN+U+rVV10 can choose the wrong magnetic order, or give one to a crystal that really has none."], "caution": "Some of these results are doubtful; see the notes after them.", "values": {"sites": {"Ba": {"Vzz_1e21_V_per_m2": -6.33, "asymmetry": 0.94, "isotope": "137Ba", "quadrupole_coupling_size_MHz": 36.1, "highest_NQR_line_MHz": 20.6}, "Hg": {"Vzz_1e21_V_per_m2": -3.01, "asymmetry": 0.72, "Vzz_axis": "along b", "isotope": "201Hg", "quadrupole_coupling_size_MHz": 28.1, "highest_NQR_line_MHz": 15.2}, "Mn": {"Vzz_1e21_V_per_m2": -5.77, "asymmetry": 0.42, "isotope": "55Mn", "quadrupole_coupling_size_MHz": 46.1, "highest_NQR_line_MHz": 13.4}, "Cl1": {"Vzz_1e21_V_per_m2": 7.0, "asymmetry": 0.03, "isotope": "35Cl", "quadrupole_coupling_size_MHz": 13.8, "highest_NQR_line_MHz": 6.92}, "Cl2": {"Vzz_1e21_V_per_m2": 3.23, "asymmetry": 0.8, "isotope": "35Cl", "quadrupole_coupling_size_MHz": 6.38, "highest_NQR_line_MHz": 3.52}, "Cl3": {"Vzz_1e21_V_per_m2": 5.3, "asymmetry": 0.35, "isotope": "35Cl", "quadrupole_coupling_size_MHz": 10.5, "highest_NQR_line_MHz": 5.34}}}, "structure": {"cell": {"a": 7.074, "b": 6.979, "c": 8.851, "beta": 107.87}, "sites": [["Ba", "2e", 0.2079, 0.25, 0.4615], ["Hg", "2e", 0.6432, 0.25, 0.9], ["Mn", "2e", 0.6304, 0.25, 0.2284], ["Cl", "2e", 0.2847, 0.25, 0.139], ["Cl", "2e", 0.6612, 0.25, 0.5222], ["Cl", "4f", 0.1379, 0.0081, 0.7357]], "relaxed_in": "r²SCAN+U+rVV10 (U = 1.7 eV on Mn)", "starting_structure": "a calculated one from the Alexandria database"}, "ground_state": {"method": "r²SCAN+U+rVV10", "program": "dft", "energy_above_hull_meV_per_atom": 145, "magnetic_order": "antiferromagnetic"}, "notes_on_the_results": {"notes": ["Where the asymmetry is near 1, Vzz's sign and axis say little.", "The remaining notes are on the crystal's structure and ground state.", "The crystal's relaxation moved far from the starting structure."]}, "run_times": {"this_property": ["r²SCAN+U+rVV10 single point with electric field gradients (28 atoms, 60 k-points, spin-polarised): 51 s on 16 vCPUs (Intel Xeon)."]}}